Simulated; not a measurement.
{"material": "amorphous SiO₂/largely crystalline HfO₂ with an oxide layer of 75% Zr and 25% Sr", "family": "dipole layers between amorphous silica and largely crystalline hafnia", "design": {"dopant": "Sr", "codopant": "Zr", "share": 75}, "added_cations_1e14_per_cm2": {"Sr": 1.81, "Zr": 5.44}, "method": "Learned potentials made this structure. NEP89 quenched the two films, and PET-MAD relaxed them, and then, with every mass set to 25 u, melted the middle of the stack at 5000 K, held it at 3200 K for 4.5 ps, cooled it to 1400 K in 9 ps and then to 100 K, and relaxed it. r²SCAN at 500 eV (PAW, Γ point, dipole correction) then relaxed it for up to 12 steps, towards 0.12 eV/Å. Atoms tagged 0 stayed where the potentials put them, and those tagged 2 moved as one body. The undoped stacks' and crystalline oxides' values were calculated beforehand in the DFT code, with the same PAW files. A threshold shift is the vacuum step of a blank, which is the same stack with a layer of HfO₂, less this stack's.", "check_against_measurements": "This method missed its check: for six elements, differences between mean shifts were 0.32 V off, where 0.25 was allowed and predicting no change gives 0.44. That supports a large change's direction, and not its size. The other quantities are unchecked. Measured with Sr alone, in other stacks: the most negative of five caps of unknown dose (Kirsch et al., Applied Physics Letters, 2008), whose shifts were 0.25 to 0.6 V in size (Sivasubramani et al., VLSI Symposium 2007). No measured shift was compared for Zr.", "limits": "There is no silicon channel, gate metal or fixed charge, and the layer was put at the interface by hand. The potentials have no explicit long-range electrostatics. PET-MAD's energies favour large dipoles more than r²SCAN's do, so it probably exaggerates differences between layers. The slab's free faces can set its gap. The melt's height is fixed by an assumed volume for each oxide, which the added thickness mostly repeats.", "note": "This is one small glass. Its step scatters from glass to glass by 0.6 to 1.2 V, depending on the layer, so only the mean of many is a prediction. A state's shares are as the DFT code divides it among the atoms, and another division would give other shares.", "zero_of_the_shifts": "The blank only adds HfO₂ to HfO₂, which should shift nothing, yet its vacuum step lies 0.26 ± 0.05 V from that of the stack with no layer, for an unknown cause. So the zero of these shifts is unsure by about that much, and those from the blank were mostly more negative than the measured ones.", "threshold_shift_of_all_cells_V": {"mean": -0.429, "standard_error": 0.064, "cells": 127, "mean_from_the_stack_with_no_layer": -0.161}, "r2SCAN": {"vacuum_step_hafnia_less_silica_eV": -1.487, "slab_gap_eV": 4.003, "highest_filled_state_shares": {"O": 0.95, "Si": 0.0, "Hf": 0.02, "Zr": 0.02, "Sr": 0.01}, "lowest_empty_state_shares": {"O": 0.4, "Si": 0.0, "Hf": 0.48, "Zr": 0.11, "Sr": 0.0}, "threshold_shift_V": 0.073, "largest_force_left_eV_per_angstrom": 0.218, "dopants": {"Sr": {"effective_coordination_number": 6.15, "oxygen_bond_angstrom": 2.573, "share_of_its_oxygens_on_Si": 0.45, "share_of_its_oxygens_on_Hf": 0.64}, "Zr": {"effective_coordination_number": 4.9, "oxygen_bond_angstrom": 2.059, "share_of_its_oxygens_on_Si": 0.14, "share_of_its_oxygens_on_Hf": 0.83}}, "Si_O_Si_bridges": 44, "oxygens_on_one_Si": 8, "O_O_bonds": 0}, "structure_from_the_learned_potentials": {"cell_angstrom": [10.5, 10.5, 29.0], "elements": "O O O O O Si Si O Si Si Si O Si Si O O O Si O Si Si O O Si Si Si O O O O O Si O O O O O O O O Si O O O Si O O O O O O O O Si O O O Si Si O Si Si Si O Si O Si O O O O O Hf O O O Hf O Hf O O O O O O O Hf O O O Hf Hf O O O O Hf O O O O O O Hf Hf O Hf O Hf O O Hf O O Hf Hf O O Hf O Hf O Hf O Hf O Hf O O Hf O Hf O O Hf O O O O O O O Hf Hf Zr O O Sr O O Zr O O O O Sr Zr O O O Zr O Zr O O Zr", "tags": "1010110000001111001011010011000100110011101000010101110010110100101101102112222212121122122122212121111111122221112221122112111222121212212112111111111111111111111111", "positions_angstrom": [[9.909, 7.482, 10.663], [6.463, 9.793, 5.148], [8.285, 5.924, 12.092], [7.145, 3.904, 5.529], [5.813, 5.142, 12.609], [9.349, 0.794, 8.927], [5.062, 9.721, 5.986], [4.737, 3.018, 6.072], [2.286, 0.317, 6.066], [1.471, 7.931, 7.335], [6.609, 5.971, 8.421], [3.157, 4.156, 7.802], [2.042, 5.391, 11.758], [9.644, 5.963, 11.204], [1.238, 8.142, 8.916], [0.417, 5.498, 12.117], [5.326, 6.929, 8.047], [5.747, 4.28, 6.264], [6.796, 7.865, 15.066], [3.699, 2.698, 7.262], [0.356, 8.706, 10.139], [4.761, 1.847, 11.123], [3.79, 0.089, 5.43], [4.936, 0.826, 12.4], [8.681, 3.822, 6.097], [6.807, 9.943, 8.415], [9.952, 10.003, 9.723], [4.095, 8.672, 10.808], [4.597, 8.189, 5.876], [6.177, 4.528, 7.814], [0.676, 4.201, 8.441], [3.711, 1.771, 9.883], [8.748, 3.639, 7.717], [8.982, 10.395, 5.209], [2.744, 4.139, 12.494], [6.673, 5.817, 10.026], [1.889, 9.407, 6.777], [8.011, 6.479, 7.7], [9.736, 2.213, 9.64], [7.705, 0.708, 8.926], [2.153, 4.193, 9.081], [4.516, 2.015, 8.481], [3.462, 0.058, 12.505], [9.978, 0.842, 7.425], [9.97, 1.032, 5.809], [5.452, 10.163, 7.525], [8.366, 7.775, 5.386], [2.499, 2.849, 9.925], [2.732, 6.909, 7.082], [2.971, 0.326, 9.931], [0.962, 0.732, 5.202], [9.66, 9.958, 15.409], [1.783, 8.433, 16.118], [2.934, 9.757, 11.163], [9.45, 2.54, 5.45], [2.49, 1.681, 6.939], [6.263, 7.589, 11.885], [7.912, 9.303, 5.727], [5.686, 8.824, 11.055], [6.488, 8.99, 9.664], [9.066, 6.73, 6.441], [6.721, 6.062, 11.637], [4.341, 6.862, 6.737], [4.889, 5.607, 5.832], [5.288, 7.868, 15.779], [9.337, 5.275, 5.759], [9.738, 3.71, 8.985], [3.19, 7.777, 18.575], [0.046, 7.358, 6.771], [2.217, 5.42, 10.127], [9.35, 4.846, 10.063], [7.828, 9.237, 7.361], [9.603, 9.414, 22.312], [9.366, 5.724, 20.133], [6.962, 2.197, 19.497], [0.216, 0.664, 22.033], [6.935, 7.663, 23.403], [5.783, 2.414, 23.842], [4.344, 2.412, 22.323], [2.975, 9.405, 23.785], [9.297, 9.597, 20.222], [0.531, 5.914, 23.848], [10.188, 2.358, 17.683], [5.784, 5.917, 23.842], [4.369, 6.798, 15.045], [4.384, 3.695, 14.927], [6.936, 4.164, 23.408], [2.974, 5.908, 23.796], [3.729, 0.331, 17.849], [0.217, 4.162, 22.036], [9.601, 2.414, 22.315], [1.792, 7.726, 19.811], [2.938, 0.662, 21.837], [5.464, 4.162, 22.026], [2.975, 2.404, 23.801], [1.57, 5.221, 19.575], [9.602, 5.914, 22.311], [4.159, 2.376, 20.256], [0.532, 2.411, 23.852], [0.121, 7.803, 18.757], [2.136, 1.152, 15.438], [3.154, 3.672, 17.412], [6.2, 2.314, 16.699], [5.19, 3.939, 16.882], [7.943, 6.475, 15.906], [6.834, 6.363, 19.696], [10.457, 1.263, 15.924], [5.465, 7.66, 22.017], [4.346, 5.91, 22.322], [2.941, 7.65, 21.837], [8.222, 2.418, 23.78], [8.569, 7.621, 19.507], [5.362, 4.284, 18.849], [2.177, 5.104, 14.937], [1.684, 7.659, 23.422], [1.682, 4.159, 23.428], [8.191, 4.164, 21.823], [4.16, 5.973, 20.255], [7.143, 4.388, 19.885], [8.191, 0.668, 21.823], [6.932, 0.664, 23.406], [6.84, 8.917, 19.526], [3.202, 0.615, 19.701], [8.223, 9.414, 23.773], [2.527, 3.205, 15.533], [0.138, 5.026, 17.178], [0.124, 0.78, 19.248], [2.939, 4.152, 21.844], [0.533, 9.412, 23.849], [4.348, 9.41, 22.314], [8.524, 0.456, 18.262], [1.684, 0.66, 23.424], [9.675, 2.44, 20.195], [0.219, 7.664, 22.028], [10.403, 4.218, 18.957], [5.784, 9.414, 23.836], [8.223, 5.918, 23.775], [9.879, 7.101, 15.34], [8.194, 7.662, 21.821], [1.579, 9.798, 19.911], [4.394, 9.443, 20.248], [5.462, 0.664, 22.021], [8.014, 2.291, 17.568], [5.129, 7.664, 19.298], [7.448, 0.27, 19.927], [2.854, 6.62, 12.432], [0.706, 10.488, 17.435], [6.95, 3.43, 14.145], [5.636, 1.448, 13.666], [0.527, 3.08, 15.074], [2.953, 10.003, 16.284], [8.717, 4.896, 14.857], [1.706, 2.024, 19.425], [5.997, 10.123, 11.977], [4.758, 9.396, 15.542], [7.131, 10.33, 14.785], [3.941, 5.448, 13.656], [8.461, 7.582, 17.51], [1.437, 9.157, 11.281], [5.528, 7.561, 17.353], [10.414, 8.551, 16.684], [6.471, 5.152, 16.107], [3.324, 4.16, 19.594], [8.289, 4.19, 18.297], [8.51, 1.834, 15.626], [0.158, 5.18, 15.226]]}, "structure_after_r2SCAN": {"cell_angstrom": [10.5, 10.5, 29.0], "elements": "O O O O O Si Si O Si Si Si O Si Si O O O Si O Si Si O O Si Si Si O O O O O Si O O O O O O O O Si O O O Si O O O O O O O O Si O O O Si Si O Si Si Si O Si O Si O O O O O Hf O O O Hf O Hf O O O O O O O Hf O O O Hf Hf O O O O Hf O O O O O O Hf Hf O Hf O Hf O O Hf O O Hf Hf O O Hf O Hf O Hf O Hf O Hf O O Hf O Hf O O Hf O O O O O O O Hf Hf Zr O O Sr O O Zr O O O O Sr Zr O O O Zr O Zr O O Zr", "tags": "1010110000001111001011010011000100110011101000010101110010110100101101102112222212121122122122212121111111122221112221122112111222121212212112111111111111111111111111", "positions_angstrom": [[9.978, 7.492, 10.704], [6.463, 9.793, 5.148], [8.289, 5.909, 12.075], [7.145, 3.904, 5.529], [5.723, 5.505, 12.555], [9.367, 0.788, 8.934], [5.062, 9.721, 5.986], [4.737, 3.018, 6.072], [2.286, 0.317, 6.066], [1.471, 7.931, 7.335], [6.609, 5.971, 8.421], [3.157, 4.156, 7.802], [1.988, 5.285, 11.868], [9.652, 5.968, 11.192], [1.264, 8.132, 8.925], [0.368, 5.432, 12.13], [5.326, 6.929, 8.047], [5.747, 4.28, 6.264], [6.777, 8.491, 15.07], [3.699, 2.698, 7.262], [0.422, 8.724, 10.165], [4.692, 2.041, 11.118], [3.79, 0.089, 5.43], [4.948, 1.06, 12.41], [8.681, 3.822, 6.097], [6.807, 9.943, 8.415], [10.004, 10.01, 9.731], [4.198, 8.659, 11.12], [4.597, 8.189, 5.876], [6.177, 4.528, 7.814], [0.676, 4.201, 8.441], [3.72, 1.734, 9.864], [8.748, 3.639, 7.717], [8.982, 10.395, 5.209], [2.606, 4.148, 12.861], [6.683, 5.939, 10.025], [1.889, 9.407, 6.777], [8.011, 6.479, 7.7], [9.738, 2.218, 9.645], [7.727, 0.697, 8.924], [2.142, 4.089, 9.084], [4.516, 2.015, 8.481], [3.492, 0.228, 12.545], [9.978, 0.842, 7.425], [9.97, 1.032, 5.809], [5.452, 10.163, 7.525], [8.366, 7.775, 5.386], [2.394, 2.671, 9.832], [2.732, 6.909, 7.082], [3.175, 0.212, 9.937], [0.962, 0.732, 5.202], [9.592, 10.628, 15.396], [1.694, 9.033, 16.035], [3.024, 9.782, 11.271], [9.45, 2.54, 5.45], [2.49, 1.681, 6.939], [6.59, 7.852, 11.914], [7.912, 9.303, 5.727], [5.786, 9.009, 11.156], [6.422, 9.059, 9.677], [9.066, 6.73, 6.441], [6.767, 6.279, 11.608], [4.341, 6.862, 6.737], [4.889, 5.607, 5.832], [5.26, 8.497, 15.729], [9.337, 5.275, 5.759], [9.736, 3.71, 8.981], [3.125, 8.523, 18.45], [0.046, 7.358, 6.771], [2.265, 5.174, 10.262], [9.348, 4.87, 10.034], [7.828, 9.237, 7.361], [9.519, 10.075, 22.21], [9.393, 6.45, 20.076], [6.875, 2.835, 19.424], [0.132, 1.326, 21.93], [6.85, 8.325, 23.3], [5.699, 3.075, 23.74], [4.26, 3.073, 22.22], [2.891, 10.067, 23.682], [9.221, 10.261, 20.122], [0.447, 6.576, 23.746], [10.127, 3.016, 17.632], [5.7, 6.579, 23.74], [4.344, 7.566, 14.804], [4.463, 4.29, 14.76], [6.851, 4.826, 23.306], [2.89, 6.57, 23.694], [3.655, 1.03, 17.752], [0.132, 4.824, 21.933], [9.516, 3.076, 22.212], [1.751, 8.396, 19.709], [2.854, 1.324, 21.735], [5.38, 4.823, 21.924], [2.891, 3.066, 23.699], [1.527, 5.85, 19.444], [9.518, 6.576, 22.208], [4.106, 3.027, 20.154], [0.447, 3.073, 23.75], [0.08, 8.492, 18.672], [2.05, 1.697, 15.244], [3.091, 4.179, 17.138], [6.176, 2.819, 16.632], [5.078, 4.408, 16.74], [7.865, 7.02, 15.897], [6.777, 6.985, 19.64], [10.428, 1.926, 15.877], [5.381, 8.322, 21.914], [4.262, 6.572, 22.219], [2.857, 8.311, 21.734], [8.138, 3.079, 23.678], [8.523, 8.264, 19.429], [5.229, 4.919, 18.69], [2.18, 5.733, 14.886], [1.599, 8.321, 23.319], [1.598, 4.82, 23.326], [8.107, 4.825, 21.721], [4.071, 6.626, 20.131], [6.915, 4.996, 19.819], [8.107, 1.33, 21.72], [6.848, 1.326, 23.303], [6.764, 9.551, 19.387], [3.156, 1.269, 19.604], [8.138, 10.076, 23.67], [2.492, 3.709, 14.96], [-0.006, 5.716, 17.189], [0.083, 1.436, 19.174], [2.855, 4.813, 21.742], [0.448, 10.073, 23.747], [4.264, 10.072, 22.212], [8.447, 1.111, 18.156], [1.6, 1.321, 23.321], [9.595, 3.08, 20.105], [0.135, 8.326, 21.925], [10.315, 4.884, 18.958], [5.7, 10.075, 23.733], [8.139, 6.579, 23.672], [9.801, 7.712, 15.29], [8.109, 8.323, 21.718], [1.52, 10.472, 19.838], [4.335, 10.106, 20.152], [5.378, 1.325, 21.918], [7.986, 2.979, 17.523], [5.061, 8.282, 19.212], [7.366, 0.9, 19.823], [2.742, 6.639, 12.292], [0.697, 11.145, 17.368], [7.005, 3.93, 14.062], [5.623, 1.796, 13.632], [0.47, 3.725, 14.988], [2.84, 10.611, 16.246], [8.7, 5.482, 14.869], [1.655, 2.712, 19.353], [6.025, 10.396, 11.94], [4.708, 10.022, 15.624], [7.064, 11.008, 15.141], [3.982, 6.039, 13.689], [8.395, 8.208, 17.452], [1.508, 9.206, 11.295], [5.444, 8.042, 17.272], [10.328, 9.178, 16.601], [6.362, 5.709, 16.012], [3.214, 4.731, 19.372], [8.184, 4.86, 18.312], [8.501, 2.528, 15.588], [0.15, 5.813, 15.265]]}, "run_times": ["melt and quench of 2 cells with the learned potential PET-MAD, 64 runs (166 atoms): 2,000 to 5,212 s each on 4 vCPUs (AMD EPYC, Intel Xeon).", "r²SCAN relaxation, 128 runs (166 atoms): 101 to 847 s each on 16 vCPUs (AMD EPYC, Intel Xeon).", "HSE06 single point, 4 runs (166 atoms): 490 to 643 s each on 16 vCPUs (AMD EPYC)."]}